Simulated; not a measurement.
{"formula": "La4CoAl", "space_group": "F-43m", "property": "Bader charges", "method": {"name": "r²SCAN, with Bader's analysis of the density", "program": "our DFT code", "known_error": "In our tests on over 100 crystals, our DFT code's and VASP's mean charges of an element differed by 0.01 e in the median, and by about 0.3 e at most, in perchlorates, where our DFT code's match a calculation with all the electrons."}, "notes": ["Sites are numbered by element in the order of the structure's list, and are given only where an element's atoms differ by 0.05 e or more.", "A Bader charge is not an oxidation state: in a salt it's usually smaller, and in an alloy it also counts how the atoms share the space.", "Our own script averages the atoms' charges, and gives any maximum of the density on a bond between two like atoms of a non-metal or metalloid to those atoms.", "Electrons between the atoms, as in an electride, count as an atom's unless the density has a maximum there.", "The remaining notes are on the crystal's structure and ground state.", "r²SCAN puts the magnetic metals Cr, Fe and Co too low in energy beside many of their compounds, so one that has been made can seem unstable, most of all where that element is among its competing phases."], "caution": "The crystal's structure or ground state is in some doubt; see the notes after the results.", "values": {"mean_charges_e": {"La": 0.67, "Co": -1.59, "Al": -1.06}, "charges_of_unlike_sites_e": {"La1": 0.87, "La2": 0.49, "La3": 0.71}, "mean_basin_volumes_Å3": {"La": 28.6, "Co": 24.1, "Al": 29.2}, "electrons_outside_the_atoms_per_formula_unit": 0.02}, "structure": {"cell": {"a": 13.896}, "sites": [["La", "16e", 0.0977, 0.0977, 0.0977], ["La", "24f", 0.311, 0, 0], ["La", "24g", 0.556, 0.25, 0.25], ["Co", "16e", 0.8879, 0.8879, 0.8879], ["Al", "16e", 0.3228, 0.3228, 0.3228]], "relaxed_in": "r²SCAN", "starting_structure": "a guess, made by putting other elements into a known structure and scaling its cell"}, "ground_state": {"method": "r²SCAN", "program": "our DFT code", "energy_above_hull_meV_per_atom": 41, "magnetic_order": "ferromagnetic"}, "notes_on_the_results": {"notes": ["The density has maxima away from the nuclei, whose 0.02 electrons per formula unit belong to no atom.", "The remaining notes are on the crystal's structure and ground state.", "DFT often gives a metal weak moments that the real one lacks, so this one's may not be real."]}, "run_times": {"this_property": ["Our DFT code, r²SCAN single point with Bader charges (24 atoms, 128 k-points, spin-polarised): 2.5 min on 16 vCPUs (Intel Xeon)."]}}